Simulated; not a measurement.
{"formula": "CsPtO3", "space_group": "P6_3/mmc", "property": "magnetic ground state among collinear orders", "method": {"name": "r²SCAN", "program": "dft", "known_error": "On insulators without a U in our tests, it told rightly whether a magnet has a net moment or is an antiferromagnet in 124 of 135, missed measured ordered moments by 0.4 μB on average, and gave an order to 9 of 22 that really have none. Its competing phases and elements may have used any of our builds. Put on one zero, their energies agreed within 0.13 meV per atom in nine of ten, but about one magnetic run in fifty ended in another state."}, "notes": ["The moments are spins alone, and a site's is that within a sphere whose radius is about 0.4 of its atom's shortest bond.", "The values with spin–orbit coupling rest on a further run, with no atom moved and the spins started along c. All the others leave it out.", "With spin–orbit coupling a gap in r²SCAN is usually too narrow, so it needn't be nearer the real one than the gap without."], "caution": "Some of these results are doubtful; see the notes after them.", "values": {"magnetic_order": "antiferromagnetic", "kind_of_order_is_decided_in_this_method": true, "net_moment_μB_per_formula_unit": 0.0, "site_moments_μB": {"Pt": [0.18, -0.18], "O": [0.16, -0.16, 0.0]}, "with_spin_orbit": {"sizes_of_spin_moments_μB": {"Pt": 0.0, "O": 0.03}}, "without_it_on_the_same_k_points": {"sizes_of_spin_moments_μB": {"Pt": 0.18, "O": {"from": 0.0, "to": 0.16}}}, "list_of_orders": [{"order": "the ground state's order (spins opposed in half of the Pt–Pt pairs at 2.72 Å and 2/3 at 6.33 Å)", "energy_meV_per_magnetic_atom": -12.5}, {"order": "spins opposed in half of the Pt–Pt pairs at 2.72 Å and none at 6.33 Å", "energy_meV_per_magnetic_atom": -10.2}, {"order": "parallel spins (0.1 μB on Pt)", "energy_meV_per_magnetic_atom": 0}, {"order": "spins opposed in none of the Pt–Pt pairs at 2.72 Å and 2/3 at 6.33 Å", "energy_meV_per_magnetic_atom": 10.6}]}, "structure": {"cell": {"a": 6.327, "c": 5.448}, "sites": [["Cs", "2c", "1/3", "2/3", 0.25], ["Pt", "2a", 0, 0, 0], ["O", "6h", 0.8678, 0.7356, 0.25]], "relaxed_in": "r²SCAN", "starting_structure": "a calculated one from the Alexandria database"}, "ground_state": {"method": "r²SCAN", "program": "dft", "energy_above_hull_meV_per_atom": 0}, "notes_on_the_results": {"notes": ["By their coarse meshes of k-points, the list's energies can be several meV off.", "Spins are opposed in half of the Pt–Pt pairs at 2.72 Å. The spins form (101) layers 1.9 Å apart, two up and two down.", "This is the lowest state found from seven collinear starts. The list's distances and energies, per Pt, are from rougher runs with fewer k-points, on the structure relaxed from parallel spins. With the full k-points, and relaxed only where that promised a gain, this state lies 15.1 meV per Pt below the state without moments. Relaxing this order promised next to no gain, so its structure is the one to which the parallel start relaxed.", "In r²SCAN, a gap as narrow as this crystal's is often half the real one, or less."]}}